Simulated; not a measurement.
{"formula": "Ga2S3", "space_group": "P6_1", "property": "surface energy and band edges", "of": {"face": "(1 0 -1 1)", "terminations": ["S (out of 3 S), with half a plane of Ga at 0.66 Å, half a plane of S at 0.81 Å, S at 0.97 Å and Ga2S2 at 1.70 Å beneath it as cut", "Ga, with half a plane of S at 0.52 Å, half a plane of Ga at 0.80 Å, 2 S (out of 3 S) at 1.37 Å and 2 S at 2.23 Å beneath it as cut"]}, "method": {"name": "r²SCAN on a slab", "program": "dft"}, "notes": ["The cut isn't flat, but goes round some atoms.", "The cut breaks 5.7 Ga–S (2.20 to 2.34 Å) bonds per nm², for the two new faces together.", "The slab's two sides differ, so its energy and stress are their means, and any pair of numbers is in the order of the terminations.", "The slab is bare and stoichiometric. A learned potential (PET-OMat) chose its cut.", "The remaining notes are on the crystal's structure and ground state.", "The gap in r²SCAN is typically 20 to 30% too narrow, by our tests."], "caution": "Some of these results are doubtful; see the notes after them.", "structure": {"cell": {"a": 6.476, "c": 18.141}, "sites": [["Ga", "6a", 0.0055, 0.3313, 0], ["Ga", "6a", 0.018, 0.3641, 0.6636], ["S", "6a", 0.0012, 0.3455, 0.8721], ["S", "6a", 0.0149, 0.3341, 0.5363], ["S", "6a", 0.0129, 0.6743, 0.7112]], "relaxed_in": "r²SCAN", "starting_structure": "a calculated one from the Materials Cloud three-dimensional crystals database, as copied in the data set Massive Atomic Diversity", "slab": {"atoms": 90, "thickness_A": 16.1, "surface_cell": {"a": 6.48, "b": 19.26, "gamma": 80.3}}}, "values": {"mean_surface_energy_J_per_m2": null, "ionisation_energy_eV": null, "electron_affinity_eV": null}, "ground_state": {"method": "r²SCAN", "program": "dft", "energy_above_hull_meV_per_atom": 0, "magnetic_order": "none"}, "notes_on_the_results": {"notes": ["As cut, the slab has an electric field inside, from a polar cut or from charge that passes between its sides, and it wasn't relaxed. Another termination of this face needn't have one. Such a field tilts a slab's levels, and makes its energy depend on its thickness. So its figures are unreliable, and none is given as a value."], "on_the_method": {"known_error": "None applies, since it gives no value."}}, "run_times": {"this_property": ["The learned potential PET-OMat, first guess at the structure, which DFT may not use (30 atoms): 11 s on 4 vCPUs (AMD EPYC).", "The learned potential PET-OMat, screening and relaxations of candidate slabs, 5 runs: from 98 s (at most 128 atoms, 1 face) to 12 min (at most 128 atoms, 10 faces) on 16 vCPUs, summing to 23 min.", "r²SCAN relaxation in a fixed cell, 7 runs (cell with vacuum): from 86 s (60 atoms, 3 k-points, 4 steps) to 36 min (120 atoms, 2 k-points, 16 steps) on 16 vCPUs (AMD EPYC), summing to 94 min.", "r²SCAN relaxation in a fixed cell (180 atoms, 4 k-points, cell with vacuum, 20 steps): 1.9 h on 32 vCPUs (AMD EPYC).", "r²SCAN single point, 18 runs: from 50 s (60 atoms, 20 k-points) to 33 min (60 atoms, 195 k-points) on 16 vCPUs, summing to 2.5 h.", "r²SCAN single point, 5 runs: from 44 s (30 atoms, 24 k-points) to 3.4 min (60 atoms, 2 k-points, cell with vacuum) on 4 vCPUs (AMD EPYC), summing to 7.4 min.", "r²SCAN single point, 5 runs (cell with vacuum): from 7.8 min (180 atoms, 6 k-points) to 47 min (150 atoms, 27 k-points) on 32 vCPUs (AMD EPYC), summing to 2.4 h.", "r²SCAN single point with band energies, 2 runs (90 atoms, 8 k-points, bands at 10 k-points, cell with vacuum): 9.3 to 9.7 min each on 16 vCPUs (AMD EPYC).", "r²SCAN single point with band energies (30 atoms, 32 k-points, bands at 1 k-point): 56 s on 4 vCPUs (Intel Xeon).", "r²SCAN single point with band energies, 2 runs (180 atoms, cell with vacuum): 26 min (4 k-points, bands at 9 k-points) and 32 min (6 k-points, bands at 10 k-points) on 32 vCPUs.", "HSE06 single point with band energies (30 atoms, 32 k-points, bands at 2 k-points): 3.9 min on 32 vCPUs (AMD EPYC).", "HSE06 single point (60 atoms, 2 k-points, cell with vacuum): 8.2 min on 16 vCPUs (AMD EPYC).", "HSE06 single point, 2 runs (120 atoms, 2 k-points, cell with vacuum): 25 to 59 min each on 32 vCPUs.", "Together these used 295 vCPU-hours.", "These runs were for 7 cuts of its faces together."]}}